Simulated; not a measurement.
{"formula": "BaGeSi3O9", "space_group": "P-6c2", "property": "surface energy and band edges", "of": {"face": "(1 0 -1 0)", "terminations": ["GeO2, with O at 0.45 Å beneath it as cut", "2 O, with Ba at 0.58 Å beneath it as cut"]}, "method": {"name": "r²SCAN on a slab", "program": "dft"}, "notes": ["The slab's two sides differ, so its energy and stress are their means, and any pair of numbers is in the order of the terminations.", "The slab is bare and stoichiometric. A learned potential (PET-OMat) chose its cut.", "The remaining notes are on the crystal's structure and ground state.", "The gap in r²SCAN is typically 20 to 30% too narrow, by our tests."], "caution": "Some of these results are doubtful; see the notes after them.", "structure": {"cell": {"a": 6.599, "c": 9.572}, "sites": [["Ba", "2a", 0, 0, 0], ["Ge", "2c", "1/3", "2/3", 0], ["Si", "6k", 0.4529, 0.039, 0.25], ["O", "6k", 0.4075, 0.2635, 0.25], ["O", "12l", 0.1013, 0.4281, 0.1097]], "relaxed_in": "r²SCAN", "starting_structure": "a calculated one from the Materials Cloud three-dimensional crystals database, as copied in the data set Massive Atomic Diversity", "slab": {"atoms": 168, "thickness_A": 17.1, "surface_cell": {"a": 9.57, "b": 13.2, "gamma": 90.0}}}, "values": {"mean_surface_energy_J_per_m2": null, "ionisation_energy_eV": null, "electron_affinity_eV": null}, "ground_state": {"method": "r²SCAN", "program": "dft", "energy_above_hull_meV_per_atom": 0, "magnetic_order": "none"}, "notes_on_the_results": {"notes": ["As cut, the slab has an electric field inside, from a polar cut or from charge that passes between its sides, and it wasn't relaxed. Another termination of this face needn't have one. Such a field tilts a slab's levels, and makes its energy depend on its thickness. So its figures are unreliable, and none is given as a value.", "The cut breaks 6.3 Ba–O (2.76 Å) and 6.3 Ge–O (1.87 Å) bonds per nm², besides 6.3 Ba–O (3.36 Å) contacts, for the two new faces together."], "on_the_method": {"known_error": "None applies, since it gives no value."}}, "run_times": {"this_property": ["The learned potential PET-OMat, first guess at the structure, which DFT may not use (28 atoms): 11 s on 4 vCPUs (AMD EPYC).", "The learned potential PET-OMat, screening and relaxations of candidate slabs, 8 runs: from 13 s (at most 128 atoms) to 11 min (at most 200 atoms, 4 faces) on 16 vCPUs, summing to 50 min.", "r²SCAN single point, 18 runs: from 16 s (28 atoms, 44 k-points) to 20 min (224 atoms, 20 k-points, cell with vacuum) on 16 vCPUs (AMD EPYC), summing to 68 min.", "r²SCAN single point, 4 runs: from 25 s (28 atoms, 56 k-points) to 58 s (56 atoms, 24 k-points) on 4 vCPUs, summing to 2.5 min.", "r²SCAN relaxation in a fixed cell, 3 runs (cell with vacuum): from 94 s (112 atoms, 4 k-points, 9 steps) to 3.7 min (112 atoms, 6 k-points, 14 steps) on 16 vCPUs (AMD EPYC), summing to 8.8 min.", "r²SCAN single point with band energies (168 atoms, 6 k-points, bands at 12 k-points, cell with vacuum): 5.0 min on 16 vCPUs (AMD EPYC).", "r²SCAN single point with band energies, 2 runs (28 atoms, bands at 1 k-point): 17 s (18 k-points) and 21 s (48 k-points) on 4 vCPUs (AMD EPYC).", "HSE06 single point with band energies (28 atoms, 18 k-points, bands at 1 k-point): 31 s on 16 vCPUs (AMD EPYC).", "HSE06 single point (112 atoms, 4 k-points, cell with vacuum): 1.8 h on 32 vCPUs (AMD EPYC).", "Together these used 92 vCPU-hours.", "These runs were for 6 cuts of its faces together."]}}